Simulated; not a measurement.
{"formula": "LiHfIrSi", "space_group": "F-43m", "property": "effective masses", "method": {"name": "r²SCAN without spin–orbit coupling or phonons, as the bare bands' conductivity masses, averaged over each edge's carriers at 300 K", "program": "The DFT code and BoltzTraP2 26.3.1", "known_error": "In our tests against HSE06 with spin–orbit coupling, r²SCAN's mean masses were 8% off for the electrons of 12 semiconductors and 13% off for the holes of nine, which were mostly too light."}, "notes": ["The distance to the next band is the least at one k-point, among the states within 0.1 eV of the edge.", "Spin–orbit coupling on its heavy atoms can change the masses markedly.", "Spin–orbit coupling splits a degenerate valence top, and in our tests on nine cubic crystals made the holes' density-of-states mass 1.8 times lighter.", "The remaining notes are on the crystal's structure and ground state.", "In an intermetallic compound, boride, carbide or silicide of a transition metal, the gap in r²SCAN can be too wide as well as too narrow."], "structure": {"cell": {"a": 6.149}, "sites": [["Li", "4a", 0, 0, 0], ["Hf", "4c", 0.25, 0.25, 0.25], ["Ir", "4b", 0.5, 0.5, 0.5], ["Si", "4d", 0.75, 0.75, 0.75]], "relaxed_in": "r²SCAN", "starting_structure": "a calculated one from the Open Quantum Materials Database"}, "values": {"electron_mass_mₑ": 0.5, "electron_density_of_states_mass_mₑ": 1.0, "effective_density_of_conduction_states_at_300_K_per_cm3": 2.6e+19, "conduction_bottom_at": "X", "distance_to_the_next_conduction_band_eV": 0.3, "hole_mass_mₑ": 0.79, "hole_density_of_states_mass_mₑ": 3.6, "effective_density_of_valence_states_at_300_K_per_cm3": 1.7e+20, "valence_top_at": "L", "distance_to_the_next_valence_band_eV": 0.0}, "ground_state": {"method": "r²SCAN", "program": "dft", "energy_above_hull_meV_per_atom": 0, "magnetic_order": "none"}, "notes_on_the_results": {"notes": ["Two bands meet at the valence top, to within 5 meV."]}, "run_times": {"this_property": ["r²SCAN single point with band energies, 6 runs (4 atoms, 6×6×6 k-mesh): from 8 s (bands at 45 k-points) to 19 s (bands at 320 k-points) on 4 vCPUs (Intel Xeon), summing to 82 s.", "BoltzTraP2, band interpolation and Boltzmann transport (4 atoms, 5 bands, 682 irreducible k-points): 39 s on 4 vCPUs (AMD EPYC).", "Together these used 8.1 vCPU-minutes."]}}